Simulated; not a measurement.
{"formula": "SrCa4Se5", "space_group": "C2/m", "property": "orbital make-up of the electronic states", "method": {"name": "r²SCAN+rVV10, with Löwdin's projections of the states", "program": "our DFT code", "known_error": "In our tests on 61 crystals, our DFT code and VASP agreed within 0.05 eV on a centre and 1 point on a share nine times in ten, but another choice of orbitals often changes a share by 10 to 60% of itself, and typically moves a centre by 0.1 eV, or by 0.3 for an early metal's d and 0.7 for a metal's p."}, "notes": ["Our DFT code projects the states on free atoms' orbitals, made orthogonal by Löwdin's method, and our own script averages over energy, so counts and shares are approximate.", "A shell's centre is the mean energy of the middle 80% of its filled states, over all its element's atoms, and its marks are the means around their 10% and 90% points. Its count includes its share of the bonds, so a formally empty shell has one too.", "Energies are from the valence-band top, and states are counted down to −17 eV. A shell may have gaps between its marks, so its centre is a mean and needn't be a level. Weight in a distant band can pull a mark far out, and the centre too.", "The shares of the highest filled and the lowest empty state are means over any states that are degenerate with them. Those within 0.3 eV can differ, since a flatter band nearby can outweigh that state.", "The rest of the states lies in shells that aren't named, such as most elements' outer s, or in no orbital, as between the atoms. Most metals' empty p shells aren't projected on, so their neighbours' counts and shares take in part of that weight.", "The empty d shells of Sr and Ca are projected on for the shares, and not for the counts.", "The d shells of Sr and Ca are wide enough to take in part of the neighbours' states, so their weight in the filled states can be too high.", "These states are calculated without spin–orbit coupling, which would split Se 4p.", "The remaining notes are on the crystal's structure and ground state.", "The gap in r²SCAN+rVV10 is typically 20 to 30% too narrow, by our tests."], "structure": {"cell": {"a": 14.016, "b": 4.225, "c": 10.356, "beta": 119.49}, "sites": [["Sr", "2a", 0, 0, 0], ["Ca", "4i", 0.2005, 0, 0.7968], ["Ca", "4i", 0.4012, 0, 0.5994], ["Se", "2c", 0, 0, 0.5], ["Se", "4i", 0.203, 0, 0.3069], ["Se", "4i", 0.3953, 0, 0.1047]], "relaxed_in": "r²SCAN+rVV10", "starting_structure": "a calculated one from the Alexandria database"}, "values": {"filled_shells": {"Se 4p": {"electrons_per_atom": 5.4, "centre_eV": -1.47, "lower_mark_eV": -2.6, "upper_mark_eV": -0.7}}, "shares_within_0.3_eV_of_the_valence_band_top_percent": {"Se 4p": 94, "Ca 3d": 4, "Sr 4d": 1, "the rest": 1}, "shares_within_0.3_eV_of_the_conduction_band_bottom_percent": {"Ca 3d": 70, "Sr 4d": 23, "Se 4p": 2, "the rest": 5}, "shares_of_the_highest_filled_state_percent": {"Se 4p": 99, "the rest": 1}, "shares_of_the_lowest_empty_state_percent": {"Ca 3d": 71, "Sr 4d": 24, "the rest": 5}}, "ground_state": {"method": "r²SCAN+rVV10", "program": "our DFT code", "energy_above_hull_meV_per_atom": 9, "magnetic_order": "none"}, "run_times": {"this_property": ["Our DFT code, r²SCAN+rVV10 single point with density of states, 2 runs (10 atoms, 7×7×7 k-mesh, 14×14×14 k-mesh for the density of states): 84 s to 1.8 min each on 16 vCPUs (AMD EPYC).", "Of these, the runs added for the analysis of the shells (methods run: r²SCAN+rVV10) used 22 vCPU-minutes.", "Of these, the runs added for the analysis of the band edges (methods run: r²SCAN+rVV10) used 29 vCPU-minutes.", "A calculation may also rest on runs that weren't added for it."]}}